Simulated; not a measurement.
{"formula": "Sc3InGa2", "space_group": "P4/mmm", "property": "magnetic ground state among collinear orders", "method": {"name": "r²SCAN", "program": "dft", "known_error": "On metals with no moment on V to Ni or in an f shell in our tests, it told rightly whether a magnet has a net moment or is an antiferromagnet in 4 of 7, gave moments to 7 of 18 that have no magnetic order, and made weak magnets' moments several times too large. Its competing phases and elements may have used any of our builds. Put on one zero, their energies agreed within 0.13 meV per atom in nine of ten, but about one magnetic run in fifty ended in another state."}, "notes": ["The moments are spins alone, and a site's is that within a sphere whose radius is about 0.4 of its atom's shortest bond.", "A label such as Sc1 counts that element's sites, in the structure's order."], "caution": "Some of these results are doubtful; see the notes after them.", "structure": {"cell": {"a": 3.112, "c": 12.273}, "sites": [["Sc", "1a", 0, 0, 0], ["Sc", "2g", 0, 0, 0.3149], ["In", "1d", 0.5, 0.5, 0.5], ["Ga", "2h", 0.5, 0.5, 0.1592]], "relaxed_in": "r²SCAN", "starting_structure": "a calculated one from the Alexandria database"}, "values": {"magnetic_order": "antiferromagnetic", "kind_of_order_is_decided_in_this_method": false, "net_moment_μB_per_formula_unit": 0.0, "site_moments_μB": {"Sc1": [0.22, -0.22], "Sc2": [0.3, -0.3]}, "list_of_orders": [{"order": "the ground state's order (spins opposed in none of the Sc1–Sc1 pairs at 3.10 Å, all of the Sc1–Sc2 pairs at 3.89 Å and all of the Sc2–Sc2 pairs at 4.59 Å)", "energy_meV_per_magnetic_atom": -6.3}, {"order": "spins opposed in none of the Sc1–Sc1 pairs at 3.10 Å, all of the Sc1–Sc2 pairs at 3.89 Å and none of the Sc2–Sc2 pairs at 4.59 Å", "energy_meV_per_magnetic_atom": -5.1}, {"order": "spins opposed in none of the Sc1–Sc1 pairs at 3.10 Å, none of the Sc1–Sc2 pairs at 3.89 Å and all of the Sc2–Sc2 pairs at 4.59 Å", "energy_meV_per_magnetic_atom": -2.1}, {"order": "parallel spins", "energy_meV_per_magnetic_atom": 0}]}, "ground_state": {"method": "r²SCAN", "program": "dft", "energy_above_hull_meV_per_atom": 35}, "notes_on_the_results": {"notes": ["By their coarse meshes of k-points, the list's energies can be several meV off.", "The magnetic order is undecided, since the lowest states are too close to rank with confidence. One of them has a net moment of 0.5 μB per formula unit, and the values are for another. Spins are parallel out to 3.11 Å, and opposed in all of the Sc1–Sc2 pairs at 3.86 Å and in none of the Sc1–Sc1 pairs at 4.40 Å. The spins form alternating (001) layers, 3.9 to 4.5 Å apart. DFT often gives a metal weak moments that the real one lacks, so this one's may not be real.", "This is the lowest state found from 20 collinear starts. The list's distances and energies, per Sc, are from rougher runs with fewer k-points, on the structure relaxed from parallel spins. With the two compared states relaxed and with the full k-points, this state lies 5.2 meV per Sc below parallel spins. The list leaves out further states, from −2.0 up."]}}